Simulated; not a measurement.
{"formula": "YbGa2Al2", "space_group": "I4/mmm", "property": "surface energy and work function", "of": {"face": "(1 0 3)", "termination": "Al, with Ga at 0.23 Å beneath it as cut"}, "method": {"name": "r²SCAN on a slab", "program": "dft", "known_error": "In our r²SCAN tests, work functions were 0.2 eV too low on average and up to 0.7 (37 faces of 16 crystals), and five elements' mean surface energies within 21% of measurement; compounds' are untested."}, "notes": ["The surface stress is rough: in our test on one face of a metal, it went from 0.8 to 1.9 N/m with the mesh and the thickness.", "The slab is bare and stoichiometric. A learned potential (PET-OMat) chose its cut and starting positions, from which r²SCAN relaxed it. A reconstruction may have been missed, and no other thickness was tried.", "The values leave out spin–orbit coupling.", "The remaining notes are on the crystal's structure and ground state.", "r²SCAN binds trivalent Yb too weakly, by about 0.6 eV for each Yb atom beyond its usual error, and divalent YbCl₂ by 0.4, in our tests against measurement. It also puts Yb's filled 4f levels too high, which narrows the gap of a compound of divalent Yb or closes it."], "structure": {"cell": {"a": 4.179, "c": 10.897}, "sites": [["Yb", "2a", 0, 0, 0], ["Ga", "4e", 0, 0, 0.3884], ["Al", "4d", 0, 0.5, 0.25]], "relaxed_in": "r²SCAN", "starting_structure": "a calculated one from the Materials Project", "slab": {"atoms": 30, "thickness_A": 16.4, "surface_cell": {"a": 4.18, "b": 8.56, "gamma": 104.1}}}, "values": {"surface_energy_J_per_m2": 0.81, "work_function_eV": 4.14, "tensile_surface_stress_averaged_over_directions_N_per_m": 2.0, "outer_atoms_move_out_from_slab_middle_A": {"Al": -0.16}}, "ground_state": {"method": "r²SCAN", "program": "dft", "energy_above_hull_meV_per_atom": 0, "magnetic_order": "none"}, "notes_on_the_results": {"notes": ["The cut breaks 17.3 Yb–Al (3.43 Å), 11.5 Yb–Ga (3.20 Å), 5.8 Al–Al (2.96 Å), 5.8 Ga–Al (2.58 Å) and 2.9 Ga–Ga (2.43 Å) bonds per nm², for the two new faces together.", "The remaining notes are on the crystal's structure and ground state.", "Spin–orbit coupling takes the ground state's density of states at the Fermi level from 0.32 to 0.42 per eV per atom."]}, "run_times": {"this_property": ["The learned potential PET-OMat, first guess at the structure, which DFT may not use (5 atoms): 8 s on 4 vCPUs (Intel Xeon).", "The learned potential PET-OMat, screening and relaxations of candidate slabs, 3 runs (at most 112 atoms): from 38 s (1 face) to 3.2 min (12 faces) on 16 vCPUs, summing to 4.6 min.", "r²SCAN relaxation in a fixed cell, 5 runs (cell with vacuum): from 37 s (40 atoms, 36 k-points, 6 steps) to 54 s (20 atoms, 81 k-points, 6 steps) on 16 vCPUs (AMD EPYC), summing to 3.6 min.", "r²SCAN single point, 7 runs: from 16 s (10 atoms, 1,105 k-points) to 71 s (30 atoms, 91 k-points, cell with vacuum) on 16 vCPUs (AMD EPYC), summing to 4.6 min.", "r²SCAN single point, 2 runs (5 atoms): 43 s (2,873 k-points) and 60 s (2,184 k-points) on 4 vCPUs (AMD EPYC).", "Together these used 3.6 vCPU-hours.", "These runs were for 5 cuts of its faces together."]}}